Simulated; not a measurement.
{"formula": "Cr4SnSe8", "space_group": "R-3m", "property": "Mössbauer parameters", "of": {"nucleus": "119Sn"}, "method": {"name": "r²SCAN", "program": "dft", "known_error": "In our tests its isomer shifts missed 27 measured ones by 0.12 mm/s on average, and its splittings were typically a quarter off, and too large for tin(II)."}, "notes": ["The parameters are for atoms at rest. Velocities are for the γ ray of 23.87 keV. The splitting has the sign of eQVzz, for the excited level's tabulated quadrupole moment Q of −132 mb (Stone, IAEA, INDC(NDS)-0833, 2021).", "The hyperfine field rests on the calculated magnetic order, leaves out its orbital and dipolar parts, and isn't given as a value. At Sb in Pd₂MnSb it was 15% too large (Phys. Rev. C 13, OSTI 7362589).", "The isomer shift is against CaSnO₃ or SnO₂, from the density at the nucleus by a straight line that is fitted to the measured shifts of 27 sites. How well it ranks similar crystals hasn't been tested.", "Spin–orbit coupling is left out, which can move the gradients at and beside Sn. In our tests it moved some heavy elements' by next to nothing, and Bi's in Bi₂Se₃ by over half.", "The gradients are those of the magnetic state, whose order, uneven filling of the orbitals or slight distortion can give a site a gradient or an asymmetry that the structure's symmetry forbids.", "The remaining notes are on the crystal's structure and ground state.", "Without a U, r²SCAN can turn an insulating sulfide or selenide with moments into a metal, as r²SCAN did GaV₄S₈ in our tests, though most such metals had no gap in HSE06 either.", "r²SCAN can give a metal moments that are too large, or that the real one lacks, and can choose the wrong order."], "caution": "The crystal's structure or ground state is in some doubt; see the notes after the results.", "values": {"sites": {"Sn": {"isomer_shift_mm_per_s": 2.9, "quadrupole_splitting_mm_per_s": 0.25, "Vzz_1e21_V_per_m2": -2.98, "asymmetry": 0, "Vzz_axis": "along c", "contact_hyperfine_field_T": null}}}, "structure": {"cell": {"a": 7.252, "c": 19.818}, "sites": [["Cr", "3a", 0, 0, 0], ["Cr", "9e", 0.5, 0, 0], ["Sn", "3b", 0, 0, 0.5], ["Se", "6c", 0, 0, 0.2606], ["Se", "18h", 0.166, 0.834, 0.5949]], "relaxed_in": "r²SCAN", "starting_structure": "a calculated one from the Alexandria database"}, "ground_state": {"method": "r²SCAN", "program": "dft", "energy_above_hull_meV_per_atom": 63, "magnetic_order": "antiferromagnetic", "kind_of_order_is_decided_in_this_method": false}, "notes_on_the_results": {"notes": ["At Sn the calculation gives a contact hyperfine field of zero.", "By Löwdin's projections, Sn's valence shell holds 1.62 s and 1.74 p electrons, of which the p orbital along the axis of Vzz holds 0.60 electrons, and the two across it 0.57 each on average. These counts move charge from anions to cations, so they compare only between sites with like neighbours, and to about 0.03 electron. In our tests an imbalance of under 0.2 electron followed the gradient poorly. In a few test crystals an s electron was worth about +3.6 mm/s of shift, and a p electron −0.4.", "The remaining notes are on the crystal's structure and ground state.", "The magnetic order is undecided, since the lowest states are too close to rank with confidence."]}, "run_times": {"this_property": ["r²SCAN single point with electric field gradients, 2 runs (26 atoms, spin-polarised): 34 s (108 k-points) and 46 s (196 k-points) on 16 vCPUs (AMD EPYC).", "r²SCAN single point (26 atoms, 200 k-points, spin-polarised): 68 s on 16 vCPUs (AMD EPYC).", "Together these used 39 vCPU-minutes."]}}